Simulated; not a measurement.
{"formula": "Tl2PaBr6", "space_group": "P2_1/c", "property": "phonon spectrum", "method": {"name": "harmonic phonons by finite displacements in r²SCAN+rVV10", "program": "The DFT code for the forces and phonopy 4.13 for the interpolation, with our own scripts for the force constants and sums", "known_error": "In our tests of r²SCAN on magnetic insulators, mostly with a U, the highest optical frequency at Γ, without any longitudinal shift, was typically 1% from the measured one and at worst 35% (17 crystals), and the entropy, which lacks the spins' part, up to 22% too low (4)."}, "notes": ["The force constants are from frozen waves at 8 distinct wavevectors, on a superlattice that is at least 14 Å across.", "The LO–TO splitting is from Born charges and ε∞ found by perturbation theory with PBEsol+U, on the crystal as relaxed in PBEsol+U, with a U of 4 eV on Pa, so the longitudinal modes and the highest frequency are less sure than the rest.", "The optical frequencies at Γ are without the shift of the longitudinal modes.", "The sums over the modes are given whether or not the crystal survives to each temperature, and leave out anharmonicity, thermal expansion and the spins' part.", "An instability between the calculated wavevectors could be missed, as could a weak one to a uniform strain.", "The Debye temperature is that of a Debye spectrum with the same mean frequency, and can lie far from the usual one, which rests on the sound waves.", "The dispersion's lines are in the reciprocal axes of the conventional cell, and run from Γ up to the wave that doubles the primitive cell. A point with * is interpolated, which is least sure for the lowest branches, and can make a real mode imaginary. At ζ = 0 the longitudinal modes have their shift for that direction.", "Wavevectors q are in the reciprocal axes of the conventional cell.", "The vibrations are calculated without spin–orbit coupling, which can shift them with such heavy atoms.", "The remaining notes are on the crystal's structure and ground state.", "Few compounds of Pa have been made, so a missing competing phase is likelier than usual.", "A partly filled 5f shell has several states in r²SCAN, and a calculation can end in one that is up to 0.1 eV per atom above the lowest, with another gap and another ranking of the magnetic orders.", "r²SCAN puts the filled 5f levels of protactinium too high and the empty ones too low, so the real gap may be much wider than r²SCAN's, as it was by 1.5 to 2 eV in our tests of three dioxides.", "With spin–orbit coupling a gap in r²SCAN+rVV10 is usually too narrow, so it needn't be nearer the real one than the gap without.", "r²SCAN+rVV10 can choose the wrong magnetic order, or give one to a crystal that really has none."], "caution": "The crystal's structure or ground state is in some doubt; see the notes after the results.", "structure": {"cell": {"a": 7.413, "b": 7.971, "c": 12.792, "beta": 124.17}, "sites": [["Tl", "4e", 0.278, 0.0826, 0.7524], ["Pa", "2a", 0, 0, 0], ["Br", "4e", 0.167, 0.0132, 0.2575], ["Br", "4e", 0.2313, 0.7018, 0.0424], ["Br", "4e", 0.3545, 0.1909, 0.0436]], "relaxed_in": "r²SCAN+rVV10", "starting_structure": "a calculated one from the Alexandria database"}, "values": {"has_imaginary_modes": false, "highest_frequency_cm-1": 205, "optical_frequencies_at_gamma_cm-1": [22, 26, 27, 29, 30, 32, 34, 38, 39, 40, 40, 41, 46, 46, 46, 47, 49, 52, 53, 58, 61, 62, 63, 63, 64, 70, 73, 73, 74, 76, 78, 78, 81, 81, 81, 84, 86, 86, 90, 151, 153, 154, 163, 180, 182, 182, 184, 184, 186, 188, 193], "highest_longitudinal_frequency_at_gamma_cm-1": 205, "frequencies_at_zone_boundary_cm-1": {"q = (1/2, 0, 0)": [13, 18, 20, 21, 24, 28, 28, 28, 28, 32, 33, 37, 40, 40, 46, 46, 47, 49, 50, 51, 52, 58, 58, 59, 62, 62, 63, 64, 67, 72, 73, 74, 76, 78, 79, 81, 81, 81, 84, 89, 90, 94, 154, 155, 157, 159, 178, 180, 182, 182, 183, 184, 198, 200], "q = (0, 1/2, 1/2)": [13, 13, 19, 19, 22, 22, 29, 29, 30, 30, 39, 39, 40, 40, 45, 45, 47, 47, 48, 48, 56, 56, 59, 59, 61, 61, 65, 65, 70, 70, 73, 73, 76, 76, 78, 78, 83, 83, 89, 89, 90, 90, 154, 154, 158, 158, 179, 179, 181, 181, 184, 184, 202, 202], "q = (0, 0, 1/2)": [15, 15, 18, 18, 27, 27, 29, 29, 33, 33, 36, 36, 41, 41, 42, 42, 46, 46, 50, 50, 55, 55, 58, 58, 62, 62, 66, 66, 71, 71, 74, 74, 78, 78, 81, 81, 85, 85, 85, 85, 88, 88, 152, 152, 157, 157, 181, 181, 184, 184, 184, 184, 200, 200], "q = (1/2, 0, 1/2)": [17, 17, 22, 22, 24, 24, 28, 28, 30, 30, 35, 35, 43, 43, 44, 44, 46, 46, 50, 50, 55, 55, 61, 61, 62, 62, 64, 64, 69, 69, 76, 76, 78, 78, 80, 80, 80, 80, 85, 85, 92, 92, 155, 155, 157, 157, 180, 180, 184, 184, 189, 189, 193, 193], "q = (0, 1/2, 0)": [17, 17, 19, 19, 26, 26, 30, 30, 30, 30, 33, 33, 40, 40, 43, 43, 46, 46, 49, 49, 57, 57, 58, 58, 62, 62, 65, 65, 71, 71, 73, 73, 75, 75, 78, 78, 84, 84, 89, 89, 90, 90, 154, 154, 157, 157, 179, 179, 184, 184, 189, 189, 196, 196], "q = (1/2, 1/2, 1/2)": [18, 18, 21, 21, 24, 24, 26, 26, 28, 28, 32, 32, 40, 40, 46, 46, 47, 47, 50, 50, 59, 59, 61, 61, 63, 63, 64, 64, 71, 71, 73, 73, 75, 75, 79, 79, 82, 82, 85, 85, 92, 92, 152, 152, 162, 162, 183, 183, 183, 183, 187, 187, 193, 193], "q = (1/2, 1/2, 0)": [19, 19, 22, 22, 22, 22, 26, 26, 28, 28, 31, 31, 43, 43, 45, 45, 47, 47, 51, 51, 57, 57, 59, 59, 65, 65, 65, 65, 70, 70, 74, 74, 76, 76, 79, 79, 81, 81, 87, 87, 91, 91, 156, 156, 157, 157, 183, 183, 186, 186, 187, 187, 191, 191]}, "dispersion_cm-1": {"(ζ, 0, 0)": {"ζ = 0": [0, 0, 0, 22, 26, 27, 29, 30, 32, 34, 38, 39, 40, 40, 45, 46, 46, 47, 49, 49, 52, 53, 61, 62, 62, 63, 63, 64, 70, 73, 73, 74, 77, 77, 81, 81, 81, 85, 85, 86, 90, 90, 151, 153, 154, 163, 182, 182, 183, 184, 186, 187, 193, 200], "ζ = 1/4*": [12, 14, 19, 20, 24, 26, 29, 31, 31, 34, 35, 36, 40, 41, 44, 45, 45, 46, 49, 49, 53, 57, 60, 62, 62, 63, 63, 66, 69, 69, 73, 74, 77, 78, 79, 80, 82, 82, 86, 88, 90, 91, 153, 154, 155, 161, 181, 183, 183, 184, 184, 185, 194, 200], "ζ = 1/2": [13, 18, 20, 21, 24, 28, 28, 28, 28, 32, 33, 37, 40, 40, 46, 46, 47, 49, 50, 51, 52, 58, 58, 59, 62, 62, 63, 64, 67, 72, 73, 74, 76, 78, 79, 81, 81, 81, 84, 89, 90, 94, 154, 155, 157, 159, 178, 180, 182, 182, 183, 184, 198, 200]}, "(0, ζ, 0)": {"ζ = 0": [0, 0, 0, 22, 26, 27, 29, 30, 32, 34, 38, 39, 40, 41, 42, 45, 46, 47, 47, 52, 53, 55, 57, 61, 62, 63, 63, 64, 70, 73, 74, 74, 76, 77, 78, 81, 81, 85, 85, 86, 90, 94, 151, 153, 154, 163, 180, 182, 182, 184, 186, 188, 193, 203], "ζ = 1/4*": [9, 12, 16, 21, 24, 26, 28, 29, 32, 33, 34, 37, 40, 42, 42, 45, 46, 47, 49, 49, 54, 57, 58, 61, 62, 62, 64, 65, 70, 72, 72, 75, 76, 76, 78, 80, 83, 84, 87, 88, 90, 92, 152, 154, 154, 160, 179, 181, 183, 185, 188, 189, 192, 201], "ζ = 1/2": [17, 17, 19, 19, 26, 26, 30, 30, 30, 30, 33, 33, 40, 40, 43, 43, 46, 46, 49, 49, 57, 57, 58, 58, 62, 62, 65, 65, 71, 71, 73, 73, 75, 75, 78, 78, 84, 84, 89, 89, 90, 90, 154, 154, 157, 157, 179, 179, 184, 184, 189, 189, 196, 196]}, "(0, 0, ζ)": {"ζ = 0": [0, 0, 0, 22, 26, 27, 29, 30, 32, 34, 38, 40, 40, 40, 45, 46, 46, 47, 48, 49, 52, 53, 60, 61, 62, 63, 64, 66, 70, 73, 74, 74, 76, 77, 81, 81, 81, 85, 85, 85, 90, 90, 151, 153, 154, 163, 180, 182, 182, 184, 184, 186, 193, 204], "ζ = 1/4*": [8, 9, 15, 20, 23, 28, 30, 30, 32, 35, 37, 40, 40, 41, 43, 44, 45, 47, 49, 50, 53, 54, 60, 60, 61, 62, 65, 66, 70, 72, 73, 75, 76, 78, 80, 81, 83, 85, 85, 86, 89, 89, 151, 153, 154, 161, 180, 181, 183, 184, 184, 185, 195, 203], "ζ = 1/2": [15, 15, 18, 18, 27, 27, 29, 29, 33, 33, 36, 36, 41, 41, 42, 42, 46, 46, 50, 50, 55, 55, 58, 58, 62, 62, 66, 66, 71, 71, 74, 74, 78, 78, 81, 81, 85, 85, 85, 85, 88, 88, 152, 152, 157, 157, 181, 181, 184, 184, 184, 184, 200, 200]}}, "density_of_states": {"bin_width_cm-1": 20, "percent_of_modes": [5, 17, 20, 23, 12, 0, 0, 7, 1, 14, 1]}, "mean_frequency_cm-1": 81, "mean_frequency_by_element_cm-1": {"Tl": 37, "Pa": 102, "Br": 92}, "debye_temperature_of_the_mean_frequency_K": 156, "widest_gap_cm-1": 57, "branch_groups": [{"branches": 42, "range_cm-1": [0, 94], "kinetic_energy_percent": {"Br": 63, "Tl": 28}}, {"branches": 4, "range_cm-1": [151, 163], "kinetic_energy_percent": {"Br": 99}}, {"branches": 8, "range_cm-1": [178, 205], "kinetic_energy_percent": {"Br": 70, "Pa": 29}}], "zero_point_energy_meV_per_atom": 15.1, "vibrational_free_energy_meV_per_atom": {"50 K": 12, "100 K": 0, "200 K": -39, "298 K": -89, "600 K": -290, "1000 K": -615}, "vibrational_entropy_J_per_K_mol_atoms": {"50 K": 15.3, "100 K": 28.7, "200 K": 44.7, "298 K": 54.4, "600 K": 71.6, "1000 K": 84.3}, "isochoric_heat_capacity_J_per_K_mol_atoms": {"50 K": 16.6, "100 K": 21.6, "200 K": 24.0, "298 K": 24.5, "600 K": 24.8, "1000 K": 24.9}, "isochoric_specific_heat_at_298_K_J_per_g_K": 0.197, "mean_on_site_force_constant_N_per_m": {"Tl": 21, "Pa": 210, "Br": 53}, "rms_displacement_along_one_axis_at_298_K_Å": {"Tl": 0.222, "Pa": 0.162, "Br": 0.199}, "rms_displacement_along_one_axis_at_0_K_Å": {"Tl": 0.052, "Pa": 0.038, "Br": 0.058}, "rms_displacement_by_axis_at_298_K_Å": {"Tl": {"a": 0.227, "b": 0.221, "c": 0.22}, "Pa": {"a": 0.161, "b": 0.169, "c": 0.155}, "Br": {"a": 0.202, "b": 0.204, "c": 0.191}}}, "ground_state": {"method": "r²SCAN+rVV10", "program": "dft", "energy_above_hull_meV_per_atom": 0, "magnetic_order": "ferromagnetic", "kind_of_order_is_decided_in_this_method": false}, "notes_on_the_results": {"notes": ["The zone's boundary is listed only where a wave doubles the cell. The softest mode there has 45% of its kinetic energy on Tl, 37% on Br and 19% on Pa, and moves the atoms mostly along c.", "The forces are those of its calculated ferromagnetic order at 0 K.", "The remaining notes are on the crystal's structure and ground state.", "The ground state's moments on protactinium are the spins alone, without the orbital moments that spin–orbit coupling brings. The real moments on protactinium, and their order, may be quite different, or they may vanish.", "The magnetic order is undecided, since the lowest states are too close to rank with confidence. The spins lie 7.4 Å or more apart and hardly couple, so they would be paramagnetic at all but the lowest temperatures.", "The gap depends on the order: in r²SCAN+rVV10 and on the same k-points, another state, with opposed spins and no net moment, has a gap that is 0.06 eV wider."]}, "run_times": {"this_property": ["r²SCAN+rVV10 single point, 132 runs (spin-polarised): from 3.2 min (18 atoms, 48 k-points) to 22 min (36 atoms, 24 k-points) on 16 vCPUs, summing to 28 h.", "PBEsol+U single point, 4 runs (18 atoms, spin-polarised): from 19 s (12 k-points, light settings) to 60 s (18 k-points) on 4 vCPUs (Intel Xeon), summing to 2.5 min.", "PBEsol+U search for the lowest filling of the orbitals, 2 runs (18 atoms, 4 k-points, spin-polarised, light settings): 22 to 61 s each on 4 vCPUs (Intel Xeon).", "PBEsol+U relaxation, 2 runs (18 atoms, spin-polarised): 63 s (60 k-points, 2 steps) and 3.8 min (18 k-points, 15 steps) on 16 vCPUs.", "PBEsol+U single point with band energies, 2 runs (18 atoms, 60 k-points, spin-polarised): 27 s (bands at 10 k-points) and 63 s (bands at 51 k-points) on 16 vCPUs (Intel Xeon).", "PBEsol+U DFPT permittivity and Born charges with their ground state (18 atoms, 18 k-points, 144-point k-mesh for the field's response in a reduced basis, spin-polarised): 4.2 min on 16 vCPUs (Intel Xeon).", "phonopy, phonon spectrum and thermal properties from given force constants (18 atoms): 5 s on 4 vCPUs (AMD EPYC).", "phonopy, phonon density of states from given force constants (18 atoms): 2 s on 4 vCPUs (AMD EPYC).", "phonopy, phonon dispersion from given force constants (18 atoms): 2 s on 4 vCPUs (AMD EPYC).", "Together these used 450 vCPU-hours."]}}